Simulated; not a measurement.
{"formula": "BaTeO3", "space_group": "Pnma", "property": "band gap", "method": {"name": "HSE06, without phonons or spin–orbit coupling, but for the values that name the coupling", "program": "dft", "known_error": "In our tests on crystals other than halides to which it gave 4 to 6 eV, HSE06 missed 14 measured band gaps by 0.4 eV on average, nearly always too narrow, and 28 edges of absorption by as much, either way."}, "notes": ["HSE06's band edges were sought on its k-mesh, at points where the ground state's bands lie at or near their edges, and where its own levels pointed to a narrower gap. So a place that symmetry doesn't fix is usually taken from those bands, and is only rough.", "The change that spin–orbit coupling makes to the gap is from HSE06 made self-consistent with it.", "Coordinates of k are in the reciprocal axes of the conventional cell.", "The remaining notes are on the crystal's structure and ground state.", "A crystal with this formula and space group has been made, but this one began from another, predicted structure, and needn't have the same arrangement of atoms."], "structure": {"cell": {"a": 6.964, "b": 9.076, "c": 6.304}, "sites": [["Ba", "4a", 0, 0, 0], ["Te", "4c", 0.0109, 0.25, 0.4884], ["O", "4c", 0.0944, 0.25, 0.7704], ["O", "8d", 0.157, 0.0959, 0.3728]], "relaxed_in": "r²SCAN", "starting_structure": "a calculated one from the Open Quantum Materials Database"}, "values": {"band_gap_eV": 4.74, "gap_type": "indirect", "valence_top_at": "Γ", "conduction_bottom_at": "near k = (0, 0.28, 0)", "least_direct_gap_eV": 4.78, "least_direct_gap_at": "near k = (0, 0.19, 0)", "band_gap_with_spin_orbit_eV": 4.72, "least_direct_gap_with_spin_orbit_eV": 4.76}, "measured": ["Measured on BaTeO3 (P21/m): band gap 3.7 eV (powder, diffuse reflectance).", "Measured on BaTeO3 (P21/m): optical gap 3.8 eV (from a Tauc plot for direct transitions, at an unstated temperature, by diffuse reflectance, on a powder).", "Measured on BaTeO3 (P21/m): smallest direct gap 3.8 eV (powder, diffuse reflectance)."], "ground_state": {"method": "r²SCAN", "program": "dft", "energy_above_hull_meV_per_atom": 49, "band_gap_eV": 3.93, "band_gap_with_spin_orbit_eV": 3.9, "magnetic_order": "none"}, "notes_on_the_results": {"notes": ["At their nearest, the two edges' k-points lie 0.19 Å⁻¹ apart.", "The remaining notes are on the crystal's structure and ground state.", "The crystal lies 49 meV per atom above another structure of this formula, a measured one (COD 1524714) in space group P2_1/m."]}, "run_times": {"this_property": ["HSE06 single point with band energies, 2 runs (20 atoms): 21 s (12 k-points, bands at 3 k-points) and 34 s (18 k-points, bands at 7 k-points) on 16 vCPUs (Intel Xeon).", "HSE06+SOC single point with band energies (20 atoms, 12 k-points, bands at 3 k-points): 76 s on 32 vCPUs (Intel Xeon).", "Together these used 55 vCPU-minutes."]}}